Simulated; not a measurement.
{"formula": "Mg2CdZn2Se5", "space_group": "Imm2", "property": "shifts of the vibrations at Γ with pressure", "method": {"name": "harmonic modes at Γ, from force constants by displacements in r²SCAN+rVV10, in cells with 2% less and more volume, with the shape and atoms relaxed", "program": "The DFT code, with our own scripts for the modes and their slopes", "known_error": "In our tests on 14 insulators without moments, half of 62 measured slopes, all under 10 cm⁻¹ per GPa, were met within 0.4, and nine in ten within 1.1."}, "notes": ["A Grüneisen parameter is −d ln ν/d ln V, and a slope is that times the frequency over the bulk modulus, both at zero pressure and 0 K.", "Under 50 cm⁻¹ neither a Grüneisen parameter nor a slope counts as a value, since a small error in the forces can change them much.", "In our tests, two codes' Grüneisen parameters differed by up to 0.15 for lines above 170 cm⁻¹, and mostly by up to 0.4 for those from 90 to 150, and none under 90 was compared. For a line near 90 cm⁻¹ that pressure softens fast, they were −5.9 and −4.4.", "Polar modes are taken at their transverse frequencies.", "The remaining notes are on the crystal's structure and ground state.", "The gap in r²SCAN+rVV10 is typically 20 to 30% too narrow, by our tests."], "structure": {"cell": {"a": 4.116, "b": 20.595, "c": 5.891}, "sites": [["Mg", "4d", 0, 0.2003, 0], ["Cd", "2a", 0, 0, 0.0048], ["Zn", "4d", 0, 0.4004, 0.0013], ["Se", "2b", 0, 0.5, 0.2265], ["Se", "4d", 0, 0.1029, 0.2705], ["Se", "4d", 0, 0.3035, 0.2442]], "relaxed_in": "r²SCAN+rVV10", "starting_structure": "a calculated one, made by putting other elements into a structure from the Materials Project or the Crystallography Open Database and relaxing it with the learned potential PET-OMat"}, "values": {"highest_mode_slope_cm-1_per_GPa": 7.4, "highest_mode_gruneisen_parameter": 1.36, "least_gruneisen_parameter_of_modes_from_50_cm-1": -1.9, "modes": [{"frequency_cm-1": 44, "symmetry": "B1", "allowed_in": "Raman and infrared", "gruneisen_parameter": null, "slope_cm-1_per_GPa": null, "kinetic_energy_and_motion": "Cd 47%, Se 44%"}, {"frequency_cm-1": 46, "symmetry": "A2", "allowed_in": "Raman", "gruneisen_parameter": null, "slope_cm-1_per_GPa": null, "kinetic_energy_and_motion": "Se 55%, Zn 41%"}, {"frequency_cm-1": 62, "symmetry": "B1", "allowed_in": "Raman and infrared", "gruneisen_parameter": -1.6, "slope_cm-1_per_GPa": -1.8, "kinetic_energy_and_motion": "Se 54%, Zn 31%"}, {"frequency_cm-1": 64, "symmetry": "B2", "allowed_in": "Raman and infrared", "gruneisen_parameter": -0.6, "slope_cm-1_per_GPa": -0.7, "kinetic_energy_and_motion": "Se 37%, Cd 32%, Zn 30%"}, {"frequency_cm-1": 74, "symmetry": "A1", "allowed_in": "Raman and infrared", "gruneisen_parameter": 0.0, "slope_cm-1_per_GPa": 0.0, "kinetic_energy_and_motion": "Se 48%, Cd 34%"}, {"frequency_cm-1": 74, "symmetry": "A2", "allowed_in": "Raman", "gruneisen_parameter": -1.9, "slope_cm-1_per_GPa": -2.4, "kinetic_energy_and_motion": "Se 68%, Mg 20%"}, {"frequency_cm-1": 82, "symmetry": "B2", "allowed_in": "Raman and infrared", "gruneisen_parameter": -0.4, "slope_cm-1_per_GPa": -0.5, "kinetic_energy_and_motion": "Se 44%, Zn 34%"}, {"frequency_cm-1": 96, "symmetry": "A1", "allowed_in": "Raman and infrared", "gruneisen_parameter": -0.8, "slope_cm-1_per_GPa": -1.4, "kinetic_energy_and_motion": "Se 59%, Zn 25%"}, {"frequency_cm-1": 120, "symmetry": "A1", "allowed_in": "Raman and infrared", "gruneisen_parameter": 1.0, "slope_cm-1_per_GPa": 2.1, "kinetic_energy_and_motion": "Se 62%, Zn 25%"}, {"frequency_cm-1": 123, "symmetry": "B2", "allowed_in": "Raman and infrared", "gruneisen_parameter": 0.9, "slope_cm-1_per_GPa": 1.9, "kinetic_energy_and_motion": "Se 66%, Zn 18%"}, {"frequency_cm-1": 171, "symmetry": "B2", "allowed_in": "Raman and infrared", "gruneisen_parameter": 1.29, "slope_cm-1_per_GPa": 3.8, "kinetic_energy_and_motion": "Se 90%"}, {"frequency_cm-1": 177, "symmetry": "B1", "allowed_in": "Raman and infrared", "gruneisen_parameter": 1.44, "slope_cm-1_per_GPa": 4.4, "kinetic_energy_and_motion": "Se 65%, Cd 30%"}, {"frequency_cm-1": 179, "symmetry": "A1", "allowed_in": "Raman and infrared", "gruneisen_parameter": 1.13, "slope_cm-1_per_GPa": 3.5, "kinetic_energy_and_motion": "Se 37%, Zn 29%, Cd 28%"}, {"frequency_cm-1": 181, "symmetry": "A1", "allowed_in": "Raman and infrared", "gruneisen_parameter": 1.31, "slope_cm-1_per_GPa": 4.1, "kinetic_energy_and_motion": "Se 91%"}, {"frequency_cm-1": 187, "symmetry": "B2", "allowed_in": "Raman and infrared", "gruneisen_parameter": 1.46, "slope_cm-1_per_GPa": 4.8, "kinetic_energy_and_motion": "Se 72%, Cd 19%"}, {"frequency_cm-1": 195, "symmetry": "A2", "allowed_in": "Raman", "gruneisen_parameter": 2.19, "slope_cm-1_per_GPa": 7.5, "kinetic_energy_and_motion": "Se 53%, Zn 47%; stretches Zn–Se"}, {"frequency_cm-1": 197, "symmetry": "B1", "allowed_in": "Raman and infrared", "gruneisen_parameter": 2.16, "slope_cm-1_per_GPa": 7.4, "kinetic_energy_and_motion": "Se 57%, Zn 42%; stretches Zn–Se"}, {"frequency_cm-1": 200, "symmetry": "A1", "allowed_in": "Raman and infrared", "gruneisen_parameter": 1.63, "slope_cm-1_per_GPa": 5.7, "kinetic_energy_and_motion": "Se 50%, Zn 44%; stretches Zn–Se"}, {"frequency_cm-1": 201, "symmetry": "B2", "allowed_in": "Raman and infrared", "gruneisen_parameter": 1.55, "slope_cm-1_per_GPa": 5.4, "kinetic_energy_and_motion": "Se 49%, Zn 46%; stretches Zn–Se"}, {"frequency_cm-1": 214, "symmetry": "A1", "allowed_in": "Raman and infrared", "gruneisen_parameter": 1.59, "slope_cm-1_per_GPa": 5.9, "kinetic_energy_and_motion": "Se 53%, Zn 47%; stretches Zn–Se"}, {"frequency_cm-1": 219, "symmetry": "B2", "allowed_in": "Raman and infrared", "gruneisen_parameter": 1.79, "slope_cm-1_per_GPa": 6.8, "kinetic_energy_and_motion": "Se 57%, Zn 42%; stretches Zn–Se"}, {"frequency_cm-1": 277, "symmetry": "A1", "allowed_in": "Raman and infrared", "gruneisen_parameter": 1.9, "slope_cm-1_per_GPa": 9.2, "kinetic_energy_and_motion": "Mg 77%, Se 23%; stretches Mg–Se"}, {"frequency_cm-1": 280, "symmetry": "A2", "allowed_in": "Raman", "gruneisen_parameter": 1.77, "slope_cm-1_per_GPa": 8.6, "kinetic_energy_and_motion": "Mg 76%, Se 24%; stretches Mg–Se"}, {"frequency_cm-1": 283, "symmetry": "B1", "allowed_in": "Raman and infrared", "gruneisen_parameter": 1.59, "slope_cm-1_per_GPa": 7.8, "kinetic_energy_and_motion": "Mg 76%, Se 24%; stretches Mg–Se"}, {"frequency_cm-1": 291, "symmetry": "B2", "allowed_in": "Raman and infrared", "gruneisen_parameter": 1.5, "slope_cm-1_per_GPa": 7.6, "kinetic_energy_and_motion": "Mg 80%, Se 19%; stretches Mg–Se"}, {"frequency_cm-1": 297, "symmetry": "A1", "allowed_in": "Raman and infrared", "gruneisen_parameter": 1.44, "slope_cm-1_per_GPa": 7.5, "kinetic_energy_and_motion": "Mg 79%, Se 20%; stretches Mg–Se"}, {"frequency_cm-1": 312, "symmetry": "B2", "allowed_in": "Raman and infrared", "gruneisen_parameter": 1.36, "slope_cm-1_per_GPa": 7.4, "kinetic_energy_and_motion": "Mg 91%; stretches Mg–Se"}], "bulk_modulus_GPa": 57, "percent_change_of_axes_for_1_percent_of_volume": {"a": 0.36, "b": 0.35, "c": 0.29}}, "ground_state": {"method": "r²SCAN+rVV10", "program": "dft", "energy_above_hull_meV_per_atom": 21, "magnetic_order": "none"}, "notes_on_the_results": {"notes": ["A separate calculation of its harmonic spectrum, by frozen waves, found no imaginary mode at its own wavevectors."]}, "run_times": {"this_property": ["r²SCAN+rVV10 relaxation in a fixed cell, 6 runs (10 atoms, 160 k-points): from 10 s (1 step) to 22 s (4 steps) on 16 vCPUs (AMD EPYC), summing to 95 s.", "r²SCAN+rVV10 finite-difference Γ-point phonons with their ground state, 3 runs (10 atoms, 64 k-points): 79 to 96 s each on 16 vCPUs (AMD EPYC), summing to 4.3 min.", "Together these used 94 vCPU-minutes."]}}